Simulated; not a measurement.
{"formula": "LaPd6As4", "space_group": "P-6m2", "property": "plasma frequency and Fermi velocity", "method": {"name": "r²SCAN", "program": "The DFT code and BoltzTraP2 26.3.1", "known_error": "In our tests on 28 metals, its plasma frequencies missed the measured ones by 13% in the median and were mostly too high, most of all in the magnets Fe and FeSn, at 1.7 and 2.6 times the measured."}, "notes": ["BoltzTraP2 interpolated the bands from 252 irreducible k-points. The sums over the Fermi surface are at 300 K, without spin–orbit coupling. The plasma frequency is Drude's, unscreened. All electrons are taken to have one mean free path λ, which isn't calculated. Correlations that make electrons heavier are left out."], "values": {"plasma_frequency_eV": 3.32, "rms_fermi_velocity_1e5_m_per_s": 3.93, "resistivity_times_mean_free_path_1e-16_ohm_m2": 19.0, "lowest_plasma_frequency_eV": 2.84, "highest_plasma_frequency_eV": 4.12, "resistivity_times_mean_free_path_along_best_axis_1e-16_ohm_m2": 13.4, "resistivity_times_mean_free_path_along_worst_axis_1e-16_ohm_m2": 24.1}, "structure": {"cell": {"a": 7.333, "c": 4.095}, "sites": [["La", "1a", 0, 0, 0], ["Pd", "3j", 0.5367, 0.4633, 0], ["Pd", "3k", 0.1998, 0.8002, 0.5], ["As", "1c", "1/3", "2/3", 0], ["As", "3k", 0.8103, 0.1897, 0.5]], "relaxed_in": "r²SCAN", "starting_structure": "a calculated one from the Alexandria database"}, "ground_state": {"method": "r²SCAN", "program": "dft", "energy_above_hull_meV_per_atom": 58, "magnetic_order": "none"}, "notes_on_the_results": {"notes": ["The plasma frequency is 2.84 eV in the ab plane and 4.12 along c, with a root mean square of 3.32. On their own k-mesh, these sums have 0.48 states per eV and atom at the Fermi level.", "The resistivity times λ is 24.1 × 10⁻¹⁶ Ω m² in the ab plane and 13.4 along c, with a harmonic mean of 19.0."]}, "run_times": {"this_property": ["r²SCAN single point with band energies (11 atoms, 270 k-points, bands at 48 k-points): 35 s on 4 vCPUs (AMD EPYC).", "r²SCAN single point with band energies, 4 runs (11 atoms, 270 k-points): from 16 s (bands at 108 k-points) to 34 s (bands at 320 k-points) on 16 vCPUs (AMD EPYC), summing to 1.8 min.", "BoltzTraP2, band interpolation and Boltzmann transport, 3 runs (11 atoms): from 3 s (6 bands, 48 irreducible k-points) to 6 s (6 bands, 252 irreducible k-points) on 4 vCPUs (AMD EPYC), summing to 12 s.", "Together these used 32 vCPU-minutes."]}}